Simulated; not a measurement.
{"formula": "SrBiBS4", "space_group": "C2/m", "property": "Seebeck coefficient against doping and temperature", "of": {"carriers": "electrons"}, "method": {"name": "Boltzmann equation at a constant relaxation time, on r²SCAN's bands with spin–orbit coupling and without rVV10", "program": "The DFT code and BoltzTraP2 26.3.1", "known_error": "In our only tests with gaps over 1 eV in r²SCAN, on three oxides and TiCoSb, whose gaps reach 2.2 eV, it fell short of all 14 measured coefficients, typically by a third."}, "notes": ["BoltzTraP2 interpolated the bands from 435 k-points that symmetry leaves distinct, and misses further points near the edges by about 1 meV.", "Each mass is that of one parabolic band with as many electrons and the same conductivity or Seebeck coefficient.", "While one sign of carrier conducts, the coefficient depends on how the relaxation time changes with energy, and not on its length. The second set of values has scattering in proportion to the density of states, which in doped crystals missed measurements by more, nearly always falling short, and sometimes had the wrong sign.", "The highest power factor is sought among the dopings of 10¹⁷ to 10²¹ per cm³ that give the coefficient the carriers' own sign, and leave the Fermi level within 0.5 eV of the gap.", "Doping only moves the Fermi level in the static crystal's bands, which is crude at 10²¹ per cm³. Phonon drag and polarons are left out, and whether the crystal can be so doped or so heated isn't calculated.", "The remaining notes are on the crystal's structure and ground state.", "Without spin–orbit coupling, the gap in r²SCAN+rVV10 of a compound of Pb, Bi or Po can be far wider than the real one, as it is in PbTe and Bi₂Te₃.", "With spin–orbit coupling a gap in r²SCAN+rVV10 is usually too narrow, so it needn't be nearer the real one than the gap without."], "caution": "Some of these results are doubtful; see the notes after them.", "structure": {"cell": {"a": 14.269, "b": 6.168, "c": 7.489, "beta": 102.11}, "sites": [["Sr", "4i", 0.1836, 0, 0.1862], ["Bi", "4i", 0.4605, 0, 0.2421], ["B", "4i", 0.1058, 0, 0.6533], ["S", "4i", 0.0343, 0, 0.8241], ["S", "4i", 0.3383, 0, 0.9432], ["S", "8j", 0.1411, 0.2518, 0.5661]], "relaxed_in": "r²SCAN+rVV10", "starting_structure": "a calculated one, made by putting other elements into a structure from the Materials Project or the Crystallography Open Database and relaxing it with the learned potential PET-OMat"}, "values": {"net_doping_per_cm3": [1e+18, 1e+19, 1e+20, 1e+21], "seebeck_coefficient_microvolt_per_K": {"300 K": [-630, -431, -235, -54], "600 K": [-692, -494, -296, -110], "900 K": [-729, -531, -333, -140]}, "seebeck_coefficient_with_scattering_by_density_of_states_microvolt_per_K": {"300 K": [-619, -422, -233, -34], "600 K": [-681, -483, -284, -77], "900 K": [-707, -509, -310, -108]}, "seebeck_coefficient_by_axis_microvolt_per_K": {"best conducting": {"300 K": [-635, -436, -239, -53], "600 K": [-694, -495, -297, -107], "900 K": [-728, -529, -331, -136]}, "second": {"300 K": [-570, -372, -172, -84], "600 K": [-670, -473, -281, -179], "900 K": [-763, -565, -372, -210]}, "third": {"300 K": [-596, -398, -200, -54], "600 K": [-666, -468, -272, -108], "900 K": [-717, -521, -324, -146]}}, "conductivity_over_relaxation_time_1e18_per_ohm_m_s": {"300 K": [0.037, 0.37, 3.7, 32], "600 K": [0.034, 0.34, 3.4, 32], "900 K": [0.032, 0.32, 3.2, 30]}, "conductivity_over_relaxation_time_by_axis_1e18_per_ohm_m_s": {"best conducting": {"300 K": [0.1, 1.0, 10, 94], "600 K": [0.097, 0.97, 9.6, 90], "900 K": [0.09, 0.9, 8.9, 83]}, "second": {"300 K": [0.0077, 0.076, 0.67, 2.3], "600 K": [0.0048, 0.047, 0.45, 3.7], "900 K": [0.0046, 0.046, 0.45, 4.8]}, "third": {"300 K": [0.002, 0.02, 0.18, 1.0], "600 K": [0.0014, 0.014, 0.14, 1.1], "900 K": [0.0012, 0.012, 0.12, 1.0]}}, "undoped_seebeck_coefficient_microvolt_per_K": {"900 K": -235}, "undoped_seebeck_coefficient_with_scattering_by_density_of_states_microvolt_per_K": {"900 K": 217}, "undoped_seebeck_coefficient_by_axis_microvolt_per_K": {"best conducting": {"900 K": -448}, "second": {"900 K": 930}, "third": {"900 K": -26}}, "undoped_conductivity_over_relaxation_time_1e18_per_ohm_m_s": {"900 K": 0.00043}, "undoped_conductivity_over_relaxation_time_by_axis_1e18_per_ohm_m_s": {"best conducting": {"900 K": 0.001}, "second": {"900 K": 0.00018}, "third": {"900 K": 6.9e-05}}, "undoped_carriers_of_each_sign_per_cm3": {"900 K": 7800000000000000.0}, "fermi_level_above_the_conduction_band_bottom_eV": {"300 K": [-0.13, -0.07, -0.01, 0.12], "600 K": [-0.31, -0.19, -0.06, 0.11], "900 K": [-0.5, -0.32, -0.14, 0.09]}, "conductivity_mass_in_electron_masses": {"300 K": [0.76, 0.76, 0.77, 0.87], "600 K": [0.82, 0.82, 0.83, 0.89], "900 K": [0.88, 0.88, 0.89, 0.95]}, "seebeck_mass_in_electron_masses": {"300 K": [2.9, 2.9, 2.8, 1.8], "600 K": [2.3, 2.3, 2.3, 2.0], "900 K": [2.1, 2.1, 2.0, 1.8]}, "highest_power_factor_over_relaxation_time_1e10_W_per_m_K2_s": {"300 K": 22, "600 K": 42, "900 K": 60}, "doping_at_that_power_factor_per_cm3": {"300 K": 2e+20, "600 K": 5e+20, "900 K": 7e+20}, "seebeck_coefficient_at_that_power_factor_microvolt_per_K": {"300 K": -173, "600 K": -167, "900 K": -174}, "gap_of_these_bands_eV": 1.67}, "ground_state": {"method": "r²SCAN+rVV10", "program": "dft", "energy_above_hull_meV_per_atom": 19, "magnetic_order": "none"}, "notes_on_the_results": {"notes": ["The bands have a gap of 1.67 eV, against a gap of 1.97 eV without spin–orbit coupling.", "Within 0.3 eV of their bottom, the conduction bands have minima at a point near k = (0.68, 0.49, −0.35) (2 valleys), at the zone-boundary point k = (0, 0, 0.5) (one valley, 0.14 eV higher), at the zone-boundary point k = (0.5, 0.5, 0) (2 valleys, 0.17 eV higher), at the zone-boundary point k = (0.5, 0.5, −0.5) (2 valleys, 0.17 eV higher) and further off at other points. Here k is in the reciprocal axes of the conventional cell. Valleys with a barrier of under 15 meV between them count as one.", "The undoped values hang on the gap, and the coefficient above all on the assumption that electrons and holes have the same relaxation time. At 900 K the two sets disagree even in its sign, so the bands alone don't settle it. At 900 K they hold only for a perfect crystal, since a real one's defects can outnumber so few carriers. At 900 K the coefficient can be tens of μV/K off, since the sums count no state over 18 kT from the Fermi level. At 300 and 600 K the gap is too wide for the sums to give them.", "The values without an axis are for grains of all orientations side by side. In so low a symmetry the axes are the conductivity's principal ones, which are found anew at each doping and temperature. It can conduct under 5% as well along the second and along the third as it does at best, so the coefficient there is of little use."]}, "run_times": {"this_property": ["r²SCAN single point, 2 runs (14 atoms): 11 s (36 k-points) and 19 s (120 k-points) on 4 vCPUs (AMD EPYC).", "r²SCAN single point with band energies (14 atoms, 36 k-points, bands at 78 k-points): 8 s on 16 vCPUs (AMD EPYC).", "r²SCAN single point with band energies (14 atoms, 36 k-points, bands at 20 k-points): 13 s on 4 vCPUs (AMD EPYC).", "r²SCAN+SOC single point with band energies, 3 runs (14 atoms, 36 k-points): from 27 s (bands at 37 k-points) to 74 s (bands at 172 k-points) on 16 vCPUs (Intel Xeon), summing to 2.8 min.", "BoltzTraP2, band interpolation and Boltzmann transport (14 atoms, 11 bands, 435 irreducible k-points): 5 s on 4 vCPUs (Intel Xeon).", "BoltzTraP2, band interpolation and search for valleys (14 atoms, 11 bands, 435 irreducible k-points): 3 s on 4 vCPUs (Intel Xeon).", "Together these used 50 vCPU-minutes."]}}